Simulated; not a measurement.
{"formula": "MnTi(BO3)2", "space_group": "R-3", "property": "magnetic ground state among collinear orders", "method": {"name": "r²SCAN+U (U = 1.7 eV on Mn and 1.4 eV on Ti)", "program": "dft", "known_error": "On oxides and halides with a U in our tests, it told rightly whether a magnet has a net moment or is an antiferromagnet in 158 of 184, missed measured ordered moments by 0.3 μB on average, and gave an order to 10 of 11 that really have none. Its competing phases and elements may have used one too. Put on one zero, their energies agreed within 0.13 meV per atom in nine of ten, but about one magnetic run in fifty ended in another state."}, "notes": ["The moments are spins alone, and a site's is that within a sphere whose radius is about 0.4 of its atom's shortest bond.", "In our tests on oxides of divalent Mn or Ni, the gap in r²SCAN with a U was mostly too narrow, by up to 1.8 eV.", "The nearest spins form triangles, whose three spins can't all be opposed. So a non-collinear order, which this search leaves out, may be lower."], "caution": "Some of these results are doubtful; see the notes after them.", "structure": {"cell": {"a": 4.715, "c": 14.923}, "sites": [["Mn", "3a", 0, 0, 0], ["Ti", "3b", 0, 0, 0.5], ["B", "6c", 0, 0, 0.2437], ["O", "18f", 0.027, 0.3044, 0.2444]], "relaxed_in": "r²SCAN+U (U = 1.7 eV on Mn and 1.4 eV on Ti)", "starting_structure": "a calculated one from the Open Quantum Materials Database"}, "values": {"magnetic_order": "antiferromagnetic", "kind_of_order_is_decided_in_this_method": false, "net_moment_μB_per_formula_unit": 0.0, "site_moments_μB": {"Mn": [4.31, -4.31]}, "list_of_orders": [{"order": "the ground state's order (spins opposed in 2/3 of the Mn–Mn pairs at 4.71 Å and 1/3 at 5.67 Å)", "energy_meV_per_magnetic_atom": -0.4}, {"order": "spins opposed in 2/3 of the Mn–Mn pairs at 4.71 Å and 2/3 at 5.67 Å", "energy_meV_per_magnetic_atom": -0.2}, {"order": "spins opposed in none of the Mn–Mn pairs at 4.71 Å and all at 5.67 Å", "energy_meV_per_magnetic_atom": -0.1}, {"order": "parallel spins", "energy_meV_per_magnetic_atom": 0}]}, "ground_state": {"method": "r²SCAN+U", "program": "dft", "energy_above_hull_meV_per_atom": 4}, "notes_on_the_results": {"notes": ["By their coarse meshes of k-points, the list's energies can be several meV off.", "The lowest orders that were compared lie within 1 meV per magnetic atom of each other, so in this method the crystal would order only below about 10 K, if at all, unless other pairs of spins couple more strongly.", "The magnetic order is undecided, since the lowest states are too close to rank with confidence. One of them has a net moment of 5.0 μB per formula unit, and the values are for another. Spins are opposed in 2/3 of the Mn–Mn pairs at 4.71 Å and in 1/3 at 5.67 Å. The spins form alternating (101) layers, 3.9 Å apart.", "This is the lowest state found from four collinear starts. The list's distances and energies, per Mn, are from rougher runs with fewer k-points, on the structure relaxed from parallel spins. With the full k-points, and relaxed only where that promised a gain, this state lies 0.4 meV per Mn below parallel spins. Relaxing this order promised next to no gain, so its structure is the one to which the parallel start relaxed. The gap depends on the order: in r²SCAN+U and on the same k-points, another state, with a net moment of 5.0 μB per formula unit, has a gap that is 0.14 eV narrower."]}}